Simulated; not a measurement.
{"formula": "RbLiWS4", "space_group": "P2_1/m", "property": "electric field gradients and quadrupole couplings", "method": {"name": "r²SCAN+rVV10", "program": "dft", "known_error": "In our tests on 74 crystals, 83 quadrupole couplings of various elements lay typically 10% from the measured ones, and within 25% four times in five, though small ones can be far off."}, "notes": ["The gradients are for atoms at rest. Vzz is the tensor's principal value of largest size. A coupling is the size of eQVzz/h, for the isotope's tabulated quadrupole moment Q (Stone, IAEA, INDC(NDS)-0833, 2021). A site's number counts its element's sites in the structure's order.", "Spin–orbit coupling is left out, which can move the gradients at and beside W. In our tests it moved some heavy elements' by next to nothing, and Bi's in Bi₂Se₃ by over half.", "We haven't compared a gradient at W with measurement, so the known error doesn't cover it.", "The remaining notes are on the crystal's structure and ground state.", "The gap in r²SCAN+rVV10 is typically 20 to 30% too narrow, by our tests."], "caution": "Some of these results are doubtful; see the notes after them.", "values": {"sites": {"Rb": {"Vzz_1e21_V_per_m2": -1.18, "asymmetry": 0.53, "isotope": "87Rb", "quadrupole_coupling_size_MHz": 3.82, "highest_NQR_line_MHz": 2.0}, "Li": {"Vzz_1e21_V_per_m2": -0.086, "asymmetry": 0.2, "Vzz_axis": "towards a neighbouring S", "isotope": "7Li", "quadrupole_coupling_size_MHz": 0.083, "highest_NQR_line_MHz": 0.042}, "W": {"Vzz_1e21_V_per_m2": -3.23, "asymmetry": 0.01}, "S1": {"Vzz_1e21_V_per_m2": 1.22, "asymmetry": 0.57, "isotope": "33S", "quadrupole_coupling_size_MHz": 2.05, "highest_NQR_line_MHz": 1.08}, "S2": {"Vzz_1e21_V_per_m2": 1.4, "asymmetry": 0.88, "isotope": "33S", "quadrupole_coupling_size_MHz": 2.35, "highest_NQR_line_MHz": 1.32}, "S3": {"Vzz_1e21_V_per_m2": -0.88, "asymmetry": 0.59, "isotope": "33S", "quadrupole_coupling_size_MHz": 1.47, "highest_NQR_line_MHz": 0.776}}}, "structure": {"cell": {"a": 5.948, "b": 7.147, "c": 9.2, "beta": 108.26}, "sites": [["Rb", "2e", 0.2015, 0.25, 0.3942], ["Li", "2e", 0.1893, 0.25, 0.8479], ["W", "2e", 0.6646, 0.25, 0.7992], ["S", "2e", 0.8295, 0.25, 0.6144], ["S", "2e", 0.9455, 0.25, 1.0184], ["S", "4f", 0.4388, 0.0035, 0.7808]], "relaxed_in": "r²SCAN+rVV10", "starting_structure": "a calculated one from the Alexandria database"}, "ground_state": {"method": "r²SCAN+rVV10", "program": "dft", "energy_above_hull_meV_per_atom": 62, "magnetic_order": "none"}, "notes_on_the_results": {"notes": ["Where the asymmetry is near 1, Vzz's sign and axis say little."]}, "run_times": {"this_property": ["r²SCAN+rVV10 single point with electric field gradients (14 atoms, 120 k-points): 5 s on 16 vCPUs (AMD EPYC)."]}}